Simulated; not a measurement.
{"formula": "Sn4PoSe3", "space_group": "Pm", "property": "relaxed structure and formation energy", "method": {"name": "r²SCAN+rVV10", "program": "our DFT code", "known_error": "On layered crystals in our tests, it missed measured formation enthalpies by 0.08 eV per atom and volumes by 1.9% on average."}, "notes": ["A learned potential took the relaxation's first steps, and DFT finished it. No distortion of lower symmetry was looked for, except any that an order of spins or orbitals brings, so the crystal may be unstable against one.", "The values with spin–orbit coupling rest on a further run, with no atom moved. All the others leave it out. In our tests on six compounds, our DFT code and VASP differed by 0.01 eV per atom on average in the coupling's effect on the formation energy.", "The hull is built from a list of measured and predicted phases of these elements, in the same method. Most of those were relaxed by a learned potential and then loosely by DFT, which in a few left the potential's cell as it was.", "Without spin–orbit coupling, which lowers free atoms of Tl, Pb, Bi and Po, the cohesive energy is too high.", "The density takes Po's mass number as 209.", "A label such as Sn1 counts that element's sites, in the structure's order.", "Our list of phases has no other structure of this formula, so none was compared.", "Nearly all the compounds of Po from which the hull is built are copies of like elements' compounds, so a missing competing phase is likelier than usual.", "Polonium has no stable isotope, so this crystal is radioactive.", "Its two gaps alone don't show whether spin–orbit coupling has inverted the bands.", "Without spin–orbit coupling, the gap in r²SCAN+rVV10 of a compound of Pb, Bi or Po can be far wider than the real one, as it is in PbTe and Bi₂Te₃.", "With spin–orbit coupling a gap in r²SCAN+rVV10 is usually too narrow, unless the bands are inverted, so it needn't be nearer the real one than the gap without."], "caution": "Some of these results are doubtful; see the notes after them.", "values": {"formation_energy_eV_per_atom": -0.368, "energy_above_hull_meV_per_atom": 27, "cohesive_energy_eV_per_atom": 3.42, "band_gap_eV": 0.47, "gap_is_direct": false, "least_direct_gap_eV": 0.79, "density_g_per_cm3": 6.53, "volume_Å3_per_atom": 29.29, "magnetic_order": "none", "formation_energy_with_spin_orbit_eV_per_atom": -0.342, "band_gap_with_spin_orbit_eV": 0.24, "least_direct_gap_with_spin_orbit_eV": 0.56, "dimensions_of_bonding": 2, "is_polar": true, "nearest_neighbours_Å": {"Sn–Se": 2.74, "Sn–Po": 3.0}, "neighbours": {"Sn1": "3 Se (2 at 2.78 and 1 at 3.32 Å), 1 Po at 3.07 Å and 2 Sn at 3.52 Å [2 more Se at 3.69 Å]", "Sn2": "3 Se (1 at 2.77 and 2 at 2.79 Å) and 1 Po at 3.58 Å [SnSe₃, with angles of 92 and 98°]", "Sn3": "1 Se at 2.74 Å and 4 Po (2 at 3.00 and 2 at 3.38 Å)", "Sn4": "4 Se (1 at 2.74, 2 at 2.79 and 1 at 3.44 Å) and 2 Sn at 3.52 Å [SnSe₄, all to one side, with angles of 77, 91, 98 and 161°; 2 more Se at 3.65 Å]", "Po": "6 Sn at 3.00 to 3.58 Å", "Se1 and Se2": "4 Sn (3 at 2.74 to 2.79 and 1 at 3.32 to 3.44 Å)", "Se3": "3 Sn (1 at 2.74 and 2 at 2.79 Å)"}, "lowest_mixture_of_other_formulas": [{"formula": "SnSe", "space_group": "Pnma", "share_of_atoms": 0.75, "formation_energy_eV_per_atom": -0.478, "structure_is_from": "the Materials Project"}, {"formula": "SnPo", "space_group": "Fm-3m", "share_of_atoms": 0.25, "formation_energy_eV_per_atom": -0.144, "structure_is_by_analogy": true}], "energy_above_that_mixture_meV_per_atom": 27}, "structure": {"cell": {"a": 4.763, "b": 4.213, "c": 11.677, "beta": 89.95}, "sites": [["Sn", "1a", 0, 0, 0], ["Sn", "1a", 0.2323, 0, 0.5254], ["Sn", "1b", 0.4198, 0.5, 0.2718], ["Sn", "1b", 0.7381, 0.5, 0.7837], ["Po", "1a", 0.8671, 0, 0.2576], ["Se", "1a", 0.361, 0, 0.7563], ["Se", "1b", 0.3706, 0.5, 0.0377], ["Se", "1b", 0.855, 0.5, 0.5541]], "relaxed_in": "r²SCAN+rVV10", "before_relaxation": {"source": "a guess, made by putting other elements into another crystal's structure, with its cell estimated from like compounds, by learned potentials and a fit to DFT's volumes", "space_group": "Pm", "cell": {"a": 4.849, "b": 4.207, "c": 11.92, "beta": 90.05}, "sites": [["Sn", "1a", 0, 0, 0], ["Sn", "1a", 0.249, 0, 0.5261], ["Sn", "1b", 0.4212, 0.5, 0.2667], ["Sn", "1b", 0.747, 0.5, 0.7765], ["Po", "1a", 0.865, 0, 0.2525], ["Se", "1a", 0.372, 0, 0.7532], ["Se", "1b", 0.3673, 0.5, 0.0371], ["Se", "1b", 0.872, 0.5, 0.5517]]}}, "notes_on_the_results": {"notes": ["With a gap as narrow as this crystal's, r²SCAN+rVV10 can put the wrong valley lowest, as it does in Ge.", "Through its 1 to 4 Se, each Sn shares edges with 0 to 2 Sn, and corners with 3 to 7 Sn (Sn–Se–Sn 98 to 145°). That count leaves out Po.", "The strongest bonds, judged by their lengths, form layers, and the shortest contact between those is Sn–Se at 3.32 Å.", "The formation energy is relative to grey Sn, simple cubic Po and trigonal Se.", "The relaxed crystal is itself among the listed phases, one built by analogy with a form of Sn₄TeSe₃.", "No moments survive from a start with parallel spins.", "The band gap is indirect, from a point near k = (0.44, 0, 0.33) to a point near k = (0.01, 0.35, 0.08). The least direct gap lies at a point near k = (0.43, 0, 0.26). Here k is in the reciprocal axes of the conventional cell."]}, "run_times": {"relaxation_and_ground_state": ["The learned potential PET-MAD, first guess at the structure, which DFT may not use (8 atoms): 12 s on 4 vCPUs (Intel Xeon).", "Our DFT code, r²SCAN+rVV10 single point, 2 runs (8 atoms): 34 s (60 k-points) and 68 s (40 k-points, spin-polarised) on 4 vCPUs (Intel Xeon).", "Our DFT code, r²SCAN+rVV10 relaxation, 2 runs (8 atoms): 2.6 min (160 k-points, 11 steps) and 2.9 min (80 k-points, 19 steps) on 16 vCPUs (Intel Xeon).", "Our DFT code, r²SCAN+rVV10 single point with band energies, 2 runs (8 atoms, 100 k-points): 24 s (bands at 87 k-points) and 39 s (bands at 182 k-points) on 16 vCPUs (Intel Xeon).", "Our DFT code, r²SCAN+rVV10 single point with band energies, 2 runs (8 atoms, 100 k-points): 61 s (bands at 13 k-points) and 71 s (bands at 39 k-points) on 4 vCPUs (Intel Xeon).", "Our DFT code, r²SCAN+rVV10+SOC single point with band energies, 2 runs (8 atoms, 60 k-points): 81 s (bands at 16 k-points) and 9.3 min (with a search for the band edges over many further k-points) on 16 vCPUs (Intel Xeon).", "Together these used 4.9 vCPU-hours."]}}